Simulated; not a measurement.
{"formula": "SrLaY2Se4", "space_group": "P2/m", "property": "electric field gradients and quadrupole couplings", "method": {"name": "r²SCAN+rVV10", "program": "dft", "known_error": "In our tests on 74 crystals, 83 quadrupole couplings of various elements lay typically 10% from the measured ones, and within 25% four times in five, though small ones can be far off."}, "notes": ["The gradients are for atoms at rest. Vzz is the tensor's principal value of largest size. A coupling is the size of eQVzz/h, for the isotope's tabulated quadrupole moment Q (Stone, IAEA, INDC(NDS)-0833, 2021). A site's number counts its element's sites in the structure's order."], "caution": "Some of these results are doubtful; see the notes after them.", "structure": {"cell": {"a": 7.26, "b": 4.163, "c": 7.299, "beta": 109.07}, "sites": [["Sr", "1a", 0, 0, 0], ["La", "1e", 0.5, 0.5, 0], ["Y", "1f", 0, 0.5, 0.5], ["Y", "1g", 0.5, 0, 0.5], ["Se", "2m", 0.2429, 0, 0.7317], ["Se", "2n", 0.2558, 0.5, 0.2683]], "relaxed_in": "r²SCAN+rVV10", "starting_structure": "a calculated one from the Alexandria database"}, "values": {"sites": {"Sr": {"Vzz_1e21_V_per_m2": -0.81, "asymmetry": 0.78, "isotope": "87Sr", "quadrupole_coupling_size_MHz": 5.95, "highest_NQR_line_MHz": 0.941}, "La": {"Vzz_1e21_V_per_m2": -1.54, "asymmetry": 0.45, "Vzz_axis": "at 50° to its shortest bond (to Se)", "isotope": "139La", "quadrupole_coupling_size_MHz": 7.67, "highest_NQR_line_MHz": 1.61}, "Y1": {"Vzz_1e21_V_per_m2": 0.34, "asymmetry": 0.77}, "Y2": {"Vzz_1e21_V_per_m2": -0.34, "asymmetry": 0.74}, "Se1": {"Vzz_1e21_V_per_m2": -0.44, "asymmetry": 0.46}, "Se2": {"Vzz_1e21_V_per_m2": -0.34, "asymmetry": 0.89}}}, "ground_state": {"method": "r²SCAN+rVV10", "program": "dft", "energy_above_hull_meV_per_atom": 23, "magnetic_order": "none"}, "notes_on_the_results": {"notes": ["At Sr, Y1, Y2, Se1 and Se2, a coarser mesh of k-points may change the gradient by up to a quarter, or by 0.04 × 10²¹ V/m² where it is small.", "Where the asymmetry is near 1, Vzz's sign and axis say little."]}, "run_times": {"this_property": ["r²SCAN+rVV10 single point with electric field gradients, 2 runs (8 atoms): 22 s (972 k-points) and 40 s (1,936 k-points) on 16 vCPUs (AMD EPYC)."]}}